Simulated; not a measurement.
{"material": "amorphous B₆₆N₂₆C₈ at 3.087 g/cm³", "nominal_atomic_percent": {"B": 66.0, "C": 8.0, "N": 26.0}, "how_its_cells_were_made": "Learned potentials (NEPs) cooled 6 melts of about 100 atoms (starting temperature 4000 to 4700 K) at 9 to 160 K/ps, at the stated density. Of several coolings of each, the amorphous one of lowest energy was annealed by the learned potential PET-MAD. The amorphous ones were 6 from NEP89. VASP, in r²SCAN+rVV10 without spin, then relaxed each glass's atoms at 0 K. Springs hindered gas molecules from forming while it was hot. The density is an input. So fast a quench leaves far more dangling bonds than a real film has, and the composition may really crystallise or unmix.", "cell": "Number 1 of 6. One cell's values scatter about the glass's.", "atoms_in_the_cell": {"B": 66, "C": 8, "N": 26}, "structure": {"method": "A learned potential's quench, last relaxed in r²SCAN+rVV10 by our DFT code.", "cubic_cell_side_angstrom": 8.579, "positions_angstrom": {"B": [[1.63, 7.8, 7.79], [3.04, 0.7, 5.94], [2.23, 7.98, 0.78], [1.29, 3.44, 8.31], [2.63, 2.15, 7.24], [3.55, 4.56, 2.83], [6.18, 1.96, 0.72], [7.82, 4.97, 0.92], [0.08, 7.18, 7.14], [0.11, 7.67, 2.06], [4.22, 2.48, 7.63], [1.57, 2.88, 2.96], [8.3, 4.14, 2.23], [1.02, 6.46, 4.09], [0.43, 8.29, 4.37], [0.14, 0.9, 8.42], [8.39, 1.37, 6.81], [6.66, 3.23, 8.12], [2.0, 4.54, 0.79], [2.53, 7.11, 2.18], [2.16, 2.01, 4.25], [5.26, 8.53, 6.61], [5.52, 8.46, 8.46], [0.76, 5.46, 1.56], [1.39, 0.73, 5.36], [7.02, 6.48, 1.06], [7.29, 1.32, 5.55], [1.76, 1.69, 0.05], [8.52, 4.7, 5.84], [8.51, 8.52, 5.98], [3.04, 2.21, 1.95], [6.95, 6.08, 3.42], [7.65, 2.09, 8.28], [2.21, 8.03, 4.66], [3.2, 7.3, 7.56], [1.72, 4.02, 4.46], [1.95, 6.11, 6.6], [8.2, 3.65, 8.54], [1.5, 0.8, 7.11], [6.08, 8.27, 2.33], [0.45, 2.26, 5.39], [5.58, 2.2, 2.55], [1.82, 0.78, 2.69], [7.99, 1.58, 2.92], [0.4, 2.36, 0.74], [7.04, 3.52, 4.33], [6.11, 3.65, 6.66], [3.56, 6.06, 4.79], [4.89, 2.27, 5.01], [0.27, 7.9, 0.29], [5.16, 4.25, 2.98], [4.13, 0.72, 1.1], [5.99, 5.53, 5.14], [5.97, 8.09, 4.74], [5.19, 6.05, 7.36], [4.49, 6.56, 3.53], [3.3, 4.87, 8.33], [3.9, 4.4, 5.84], [5.64, 4.51, 8.14], [6.04, 5.19, 1.07], [0.58, 5.03, 8.41], [8.21, 7.1, 5.23], [5.37, 3.64, 1.06], [4.64, 6.49, 1.12], [7.3, 7.29, 8.21], [3.97, 0.53, 3.54]], "C": [[2.46, 0.92, 1.15], [4.99, 1.32, 8.46], [0.38, 5.07, 4.36], [6.04, 7.46, 7.37], [0.44, 5.68, 6.96], [2.56, 3.66, 2.04], [3.58, 1.55, 4.72], [1.93, 3.49, 6.87]], "N": [[0.35, 0.35, 2.97], [5.06, 7.98, 1.21], [5.91, 0.84, 5.52], [4.27, 1.54, 2.4], [5.13, 8.06, 3.59], [7.84, 2.18, 4.42], [1.01, 3.54, 5.79], [4.8, 3.13, 6.23], [2.77, 4.7, 6.87], [6.94, 4.33, 5.64], [0.23, 2.69, 2.24], [4.74, 5.68, 5.92], [1.12, 6.58, 2.55], [4.33, 3.75, 8.55], [4.01, 6.25, 8.3], [6.85, 6.83, 4.86], [3.85, 8.25, 6.59], [7.81, 4.7, 3.51], [3.71, 6.14, 2.29], [5.62, 5.52, 3.61], [2.71, 8.3, 3.27], [3.16, 4.56, 4.45], [2.24, 6.65, 5.16], [5.7, 3.05, 3.79], [7.22, 7.17, 2.36], [6.65, 1.21, 2.19]]}}, "density": {"method": "It's an input.", "g_per_cm3": 3.09}, "pressure": {"method": "The static pressure at that density, in r²SCAN+rVV10 by our DFT code.", "known_error": "It was within 1.5 GPa of VASP's in 19 films. It depends on the quench, and isn't a prediction of a deposited film's stress.", "caution": "Some of these results are doubtful; see the notes after them.", "gpa": 18.6, "notes_on_the_results": {"caution": ["At this density the quenched network is strongly compressed, so the values below aren't those of a film that is free of stress."]}}, "thermal_conductivity": {"method": "Calculated by the harmonic theory of Allen and Feldman, in r²SCAN+rVV10 without spin, by our plane-wave PAW DFT code. That relaxed the cell's atoms again at its volume, to 0.003 eV/Å, and found its force constants by perturbation theory, at 500 eV and the k-point (¼, ¼, ¼). They were interpolated to 4×4×4 wavevectors. The long-ranged forces of the Born charges are left out in this cell, and the levels there are smeared by 0.05 eV. A mode's diffusivity sums its couplings to the others by the heat flux, and we gave that sum's delta function a Gaussian's standard deviation of 2.5 meV, which is four spacings of the lower half of the modes. The modes have Bose–Einstein statistics, and the structure is frozen at every temperature. Anharmonicity, the long free paths of sound waves, any electrons' heat and a film's interfaces are left out.", "known_error": "It failed its check, and can read far too low. For 17 films of silicon nitride, silicon and carbon at room temperature, it gave a median 0.7 of the measured value, and 0.4 to 1.0 for eight in ten. It told them apart no better than one constant does. Hydrogenated silicon came out at a third of the measured value, and a bulk diamond-like carbon at under a tenth. Three carbon films read 0.8 to 1.5 at room temperature, and 0.4 to 0.9 at 100 K.", "cautions": ["Some of these results are doubtful; see the notes after them."], "at_300_k_w_per_m_k": 2.16, "along_x_y_and_z_at_300_k_w_per_m_k": [2.23, 2.19, 2.06], "by_temperature_w_per_m_k": {"100 K": 0.49, "150 K": 0.955, "200 K": 1.42, "250 K": 1.83, "300 K": 2.16, "400 K": 2.64, "500 K": 2.94, "600 K": 3.13}, "notes_on_the_results": {"cautions": ["In this cell, halving or doubling the Gaussian changes the value at 300 K by 13%.", "In this cell, halving or doubling the Gaussian changes the value at 100 K by 38%.", "Its response to a field was very uneven, or off by over 10% by the program's estimate, so it was run again without the field."]}}, "run_times": ["r²SCAN+rVV10 relaxation, perturbation theory with a field and Allen–Feldman sums in our DFT code (100 atoms): 381 s on 16 vCPUs (AMD EPYC).", "r²SCAN+rVV10 relaxation, perturbation theory and Allen–Feldman sums in our DFT code (100 atoms): 256 s on 16 vCPUs (AMD EPYC)."]}